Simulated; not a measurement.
{"formula": "SrMnF6", "space_group": "P-31c", "property": "orbital make-up of the electronic states", "method": {"name": "r²SCAN+U (U = 1.7 eV on Mn), with Löwdin's projections of the states", "program": "our DFT code", "known_error": "In our tests on eleven compounds of Cr to Ni, VASP's U, which acts on other orbitals than our DFT code's, gave the d states 1 to 9 points more of the valence edge, in one made the lowest empty state another band's, and moved the d states' centre up by up to 0.4 eV and the anion's p down by up to 0.6 in the five where those were compared, while another choice of orbitals often changes a share by 10 to 60% of itself."}, "notes": ["Our DFT code projects the states on free atoms' orbitals, made orthogonal by Löwdin's method, and our own script averages over energy, so counts and shares are approximate.", "A shell's centre is the mean energy of the middle 80% of its filled states, over all its element's atoms, and its marks are the means around their 10% and 90% points. Its count includes its share of the bonds, so a formally empty shell has one too.", "What a shell has below the lowest energy that is counted, as in the 2s bands of N, O and F, is left out, so its count can be short.", "Energies are from the valence-band top, and states are counted down to −12 eV. A shell may have gaps between its marks, so its centre is a mean and needn't be a level. Weight in a distant band can pull a mark far out, and the centre too.", "The U lowers the filled states of the shell that it acts on and raises the empty ones, so these figures depend on its size.", "The shares of the highest filled and the lowest empty state are means over any states that are degenerate with them. Those within 0.3 eV can differ, since a flatter band nearby can outweigh that state.", "The rest of the states lies in shells that aren't named, such as most elements' outer s, or in no orbital, as between the atoms. Most metals' empty p shells aren't projected on, so their neighbours' counts and shares take in part of that weight.", "The empty d shell of Sr is projected on for the shares, and not for the counts.", "The d shell of Sr is wide enough to take in part of the neighbours' states, so its weight in the filled states can be too high.", "The remaining notes are on the crystal's structure and ground state.", "In our tests on five chlorides and bromides, the gap in r²SCAN with a U was up to 1.5 eV too narrow. We have tested no fluoride, whose gap may be several eV too narrow.", "r²SCAN+U can choose the wrong magnetic order, or give one to a crystal that really has none."], "caution": "The crystal's structure or ground state is in some doubt; see the notes after the results.", "values": {"filled_shells": {"Mn 3d": {"electrons_per_atom": 4.6, "centre_eV": -3.17, "lower_mark_eV": -4.4, "upper_mark_eV": -0.1}, "F 2p": {"electrons_per_atom": 5.6, "centre_eV": -1.66, "lower_mark_eV": -3.7, "upper_mark_eV": -0.4}}, "shares_within_0.3_eV_of_the_valence_band_top_percent": {"F 2p": 67, "Mn 3d": 31, "Sr 4d": 1, "the rest": 1}, "shares_within_0.3_eV_of_the_conduction_band_bottom_percent": {"Mn 3d": 59, "F 2p": 36, "Sr 4d": 1, "the rest": 4}, "shares_of_the_highest_filled_state_percent": {"F 2p": 66, "Mn 3d": 32, "the rest": 1}, "shares_of_the_lowest_empty_state_percent": {"Mn 3d": 59, "F 2p": 34, "Sr 4d": 2, "the rest": 5}}, "structure": {"cell": {"a": 5.219, "c": 9.823}, "sites": [["Sr", "2c", "1/3", "2/3", 0.25], ["Mn", "2b", 0, 0, 0], ["F", "12i", 0.0308, 0.2961, 0.6072]], "relaxed_in": "r²SCAN+U (U = 1.7 eV on Mn)", "starting_structure": "a calculated one from the Alexandria database"}, "ground_state": {"method": "r²SCAN+U", "program": "our DFT code", "energy_above_hull_meV_per_atom": 31, "magnetic_order": "antiferromagnetic", "kind_of_order_is_decided_in_this_method": false}, "notes_on_the_results": {"notes": ["The remaining notes are on the crystal's structure and ground state.", "The crystal lies 31 meV per atom above another structure of this formula, one built by analogy with a form of SrCrF₆, in space group R-3m.", "The magnetic order is undecided, since the lowest states are too close to rank with confidence.", "The gap depends on the order: in r²SCAN+U and on the same k-points, another state, with a net moment of 3.0 μB per formula unit, has a gap that is 0.19 eV narrower."]}, "run_times": {"this_property": ["Our DFT code, r²SCAN+U single point with density of states, 2 runs (16 atoms, 108 k-points, 864-point k-mesh for the density of states, spin-polarised): 31 to 43 s each on 16 vCPUs (AMD EPYC).", "Of these, the runs added for the analysis of the shells (methods run: r²SCAN+U) used 8.3 vCPU-minutes.", "Of these, the runs added for the analysis of the band edges (methods run: r²SCAN+U) used 11 vCPU-minutes.", "A calculation may also rest on runs that weren't added for it."]}}